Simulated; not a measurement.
{"formula": "PrLuSe3", "space_group": "Cmcm", "property": "relaxed structure and ground state", "method": {"name": "LDA", "program": "our DFT code", "in_general": "The crystal is relaxed with density functional theory in our DFT code, a plane-wave PAW code, using LDA, the local density approximation, with spin. DFT starts from a learned potential's guess (PET-MAD or PET-OMat) where that lies near the starting structure, and from the starting structure too where the guess goes far. A few collinear magnetic orders are tried wherever a moment survives, and the relaxation keeps the starting symmetry unless such an order lowers it. All this is at 0 K, for perfectly ordered crystals, without zero-point energy, spin–orbit coupling, a Hubbard U or long-range dispersion forces.", "caveats": ["Holding 4f in the core can leave false steps in formation energy against La and Lu, which keep it in the valence. We haven't measured them in LDA. A frozen 4f shell overstates the lanthanides' contraction. In our r²SCAN tests against measured cells, insulators' volumes were typically 2% too large with Pr or Nd and 1 to 2% too small with Dy to Tm, against 0.5% too large with Y, La or Lu.", "Its PAW files were made for PBE, and in tests two programs' LDA formation energies typically differed by 0.01 eV per atom, and by 0.02 in oxides.", "Our PAW files hold the 4f electrons of Pr in the core, as those of a trivalent ion, so its 4f moments and levels are left out unless a method treats that shell by name."]}, "notes": ["Pr is calculated as trivalent, with its 4f electrons held in the core, so their moment and levels are left out. Its PAW file is pslibrary's, regenerated by Quantum ESPRESSO 7.5's atomic code with an added f projector that was set by agreement with VASP.", "Holding 4f in the core can leave false steps in formation energy against La and Lu, which keep it in the valence. We haven't measured them in LDA. A frozen 4f shell overstates the lanthanides' contraction. In our r²SCAN tests against measured cells, insulators' volumes were typically 2% too large with Pr or Nd and 1 to 2% too small with Dy to Tm, against 0.5% too large with Y, La or Lu."], "values": {"volume_Å3_per_atom": 24.67, "density_g_per_cm3": 7.44, "formation_energy_eV_per_atom": -1.887, "band_gap_eV": 0.16, "least_direct_gap_eV": 0.62, "magnetic_order_without_4f_moments": "none"}, "structure": {"cell": {"a": 3.954, "b": 12.774, "c": 9.771}, "sites": [["Pr", "4c", 0, 0.2519, 0.25], ["Lu", "4a", 0, 0, 0], ["Se", "4c", 0, 0.9172, 0.25], ["Se", "8f", 0, 0.3561, 0.5603]], "relaxed_in": "LDA", "starting_structure": "a measured one from the Crystallography Open Database", "before_relaxation": {"space_group": "Cmcm", "cell": {"a": 4.005, "b": 12.996, "c": 9.865}, "sites": [["Pr", "4c", 0, 0.2518, 0.25], ["Lu", "4a", 0, 0, 0], ["Se", "4c", 0, 0.9135, 0.25], ["Se", "8f", 0, 0.3562, 0.5623]]}}, "measured": ["Measured at 193 K: a = 4.005 Å, b = 12.996 Å and c = 9.865 Å (Jin et al., Inorganic Chemistry, 2007; COD 4338939). The relaxed volume is 3.9% smaller. In the measured cell, the relaxed fractional coordinates put every atom within 0.05 Å of its measured place."], "notes_on_the_results": {"notes": ["Relaxed PrLuSe₃: space group Cmcm, 10 atoms in the primitive cell, 24.67 Å³ per atom, 7.44 g/cm³", "Neighbours: Pr has 8 Se (2 at 2.89, 4 at 3.04 and 2 at 3.31 Å). Lu has 6 Se (2 at 2.66 and 4 at 2.76 Å) [LuSe₆ octahedron, angles 86 to 94°]. Se1 has 2 Lu at 2.66 Å and 2 Pr at 2.89 Å. Se2 has 2 Lu at 2.76 Å (91° apart) and 3 Pr (2 at 3.04 and 1 at 3.31 Å). The shortest Pr–Pr distance is 3.95 Å and Lu–Lu 3.95 Å.", "Formation energy: −1.887 eV per atom, from double hcp Pr (space group P6_3/mmc), hcp Lu (space group P6_3/mmc) and trigonal Se (space group P3_121).", "Magnetism: no moments survive from a start with parallel spins. Pr's 4f moment is left out, since its 4f electrons are held in the core.", "Band gap (LDA): 0.16 eV, indirect, from Γ to the zone-boundary point k = (0, 1, 0). The least direct gap is 0.62 eV, at a point near k = (0, 0.67, 0). Here k is in the reciprocal axes of the conventional cell."]}, "run_times": {"this_calculation": ["Our DFT code, LDA single point, 5 runs (10 atoms): from 5 s (81 k-points, light settings) to 26 s (81 k-points, spin-polarised, light settings) on 4 vCPUs, summing to 70 s.", "Our DFT code, LDA relaxation (10 atoms, 96 k-points, 5 steps): 40 s on 4 vCPUs (AMD EPYC).", "Our DFT code, LDA single point with band energies, 2 runs (10 atoms, 96 k-points): 12 s (bands at 15 k-points) and 23 s (bands at 99 k-points) on 4 vCPUs (AMD EPYC).", "Together these used 9.7 vCPU-minutes."]}}